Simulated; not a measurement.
{"material": "amorphous SiO₂/largely crystalline HfO₂ with an oxide layer of 75% Pb and 25% Sm", "family": "dipole layers between amorphous silica and largely crystalline hafnia", "design": {"dopant": "Pb", "codopant": "Sm", "share": 25}, "added_cations_1e14_per_cm2": {"Pb": 5.44, "Sm": 1.81}, "method": "Learned potentials made this structure. NEP89 quenched the two films, and PET-MAD relaxed them, and then, with every mass set to 25 u, melted the middle of the stack at 5000 K, held it at 3200 K for 4.5 ps, cooled it to 1400 K in 9 ps and then to 100 K, and relaxed it. r²SCAN in our DFT code at 500 eV (PAW, Γ point, dipole correction) then relaxed it for up to 12 steps, towards 0.12 eV/Å. Atoms tagged 0 stayed where the potentials put them, and those tagged 2 moved as one body. The undoped stacks' and crystalline oxides' values were calculated beforehand in our DFT code, with the same PAW files. A threshold shift is the vacuum step of a blank, which is the same stack with a layer of HfO₂, less this stack's. The learned potential is poor for open 4f shells, so it melted Y in place of Sm, and only the DFT relaxation tells the two apart. There Sm is trivalent, with its 4f electrons held in the core, so their levels are left out of the gap.", "check_against_measurements": "This method missed its check: for six elements, differences between mean shifts were 0.32 V off, where 0.25 was allowed and predicting no change gives 0.44. That supports a large change's direction, and not its size. The other quantities are unchecked. No measured shift was compared for Pb. No measured shift was compared for Sm.", "limits": "There is no silicon channel, gate metal or fixed charge, and the layer was put at the interface by hand. The potentials have no explicit long-range electrostatics. PET-MAD's energies favour large dipoles more than r²SCAN's do, so it probably exaggerates differences between layers. The slab's free faces can set its gap. The melt's height is fixed by an assumed volume for each oxide, which the added thickness mostly repeats.", "note": "This is one small glass. Its step scatters from glass to glass by 0.6 to 1.2 V, depending on the layer, so only the mean of many is a prediction. A state's shares are as our DFT code divides it among the atoms, and another division would give other shares.", "caution": "Some of these results are doubtful; see the notes after them.", "zero_of_the_shifts": "The blank only adds HfO₂ to HfO₂, which should shift nothing, yet its vacuum step lies 0.26 ± 0.05 V from that of the stack with no layer, for an unknown cause. So the zero of these shifts is unsure by about that much, and those from the blank were mostly more negative than the measured ones.", "threshold_shift_of_all_cells_V": {"mean": -0.701, "standard_error": 0.072, "cells": 126, "mean_from_the_stack_with_no_layer": -0.436}, "r2SCAN": {"vacuum_step_hafnia_less_silica_eV": -1.099, "slab_gap_eV": 3.3, "highest_filled_state_shares": {"Si": 0.04, "O": 0.75, "Hf": 0.0, "Pb": 0.21, "Sm": 0.0}, "lowest_empty_state_shares": {"Si": 0.03, "O": 0.4, "Hf": 0.02, "Pb": 0.53, "Sm": 0.02}, "threshold_shift_V": -0.527, "largest_force_left_eV_per_angstrom": 0.079, "dopants": {"Pb": {"effective_coordination_number": 3.31, "oxygen_bond_angstrom": 2.367, "share_of_its_oxygens_on_Si": 0.65, "share_of_its_oxygens_on_Hf": 0.6}, "Sm": {"effective_coordination_number": 6.38, "oxygen_bond_angstrom": 2.335, "share_of_its_oxygens_on_Si": 0.27, "share_of_its_oxygens_on_Hf": 0.91}}, "Si_O_Si_bridges": 41, "oxygens_on_one_Si": 14, "O_O_bonds": 0}, "structure_from_the_learned_potentials": {"cell_angstrom": [10.5, 10.5, 30.0], "elements": "Si Si O O Si O O Si O Si Si Si O O O O Si Si O O O O Si O O O O O Si O Si O O O O O Si O Si O Si O O O O O O O O O Si O Si Si Si Si O Si O O O O O Si Si O O O O O O Si O O O O O O Hf O O O O O Hf O O Hf O Hf O O Hf O O O Hf Hf O Hf Hf O O Hf O O O O Hf Hf O Hf Hf Hf O O O O Hf O O O O O O O Hf O Hf Hf O O Hf O O O O Hf Hf Hf O Hf O O Pb O Pb O O Pb Pb O O O Sm O Pb O O Sm Pb", "tags": "10011110111001011101001010100101101010011100011111101000111000010011101011221221211222222111112112122221121222212121111222111111212221212121112211111111111111111", "positions_angstrom": [[4.885, 3.744, 13.89], [10.06, 7.42, 6.511], [2.42, 7.739, 7.65], [3.468, 8.003, 9.963], [0.17, 1.222, 16.064], [0.232, 3.278, 9.592], [6.384, 5.607, 10.399], [6.4, 3.985, 7.058], [6.566, 0.529, 11.204], [2.477, 9.559, 16.85], [9.907, 1.037, 13.134], [7.18, 6.887, 6.205], [9.618, 8.591, 7.563], [1.969, 8.058, 16.446], [2.889, 2.609, 8.574], [0.71, 9.48, 10.055], [9.492, 2.628, 10.462], [7.768, 4.938, 9.74], [6.654, 5.325, 6.115], [10.012, 5.421, 12.382], [2.307, 5.9, 5.854], [6.117, 7.909, 5.474], [5.001, 5.183, 11.193], [0.992, 3.598, 7.048], [4.225, 4.153, 10.208], [8.722, 7.001, 5.646], [9.843, 7.875, 11.511], [6.251, 1.048, 8.622], [8.091, 9.01, 7.928], [5.54, 4.493, 12.551], [3.432, 8.661, 8.5], [2.154, 0.971, 10.797], [8.343, 0.823, 13.607], [0.709, 1.144, 8.495], [8.276, 3.714, 10.693], [4.889, 4.062, 7.627], [10.145, 6.313, 11.076], [2.571, 5.163, 8.328], [4.986, 8.916, 6.1], [1.249, 6.341, 10.544], [1.627, 0.215, 9.498], [9.155, 0.607, 16.307], [0.806, 8.001, 5.607], [0.138, 6.085, 7.272], [6.625, 2.439, 6.477], [6.071, 2.753, 14.451], [8.696, 1.406, 9.742], [4.586, 4.955, 14.986], [9.959, 2.148, 11.952], [9.019, 5.989, 9.885], [2.584, 7.154, 11.026], [2.778, 10.134, 8.493], [0.505, 8.994, 11.581], [1.266, 2.675, 8.383], [3.678, 4.028, 8.694], [6.469, 0.862, 6.997], [3.818, 6.253, 11.671], [5.024, 9.281, 15.109], [0.261, 1.5, 14.43], [7.447, 4.266, 8.257], [7.717, 10.283, 6.941], [4.834, 8.659, 7.706], [3.55, 8.438, 5.413], [7.308, 0.549, 9.789], [1.484, 5.181, 7.102], [7.299, 7.582, 7.691], [4.749, 7.641, 15.248], [7.784, 9.511, 9.43], [0.014, 10.118, 12.618], [5.354, 0.035, 6.072], [1.928, 8.249, 12.096], [2.321, 7.546, 6.035], [4.843, 7.985, 20.724], [10.293, 3.424, 19.318], [3.657, 4.341, 24.536], [6.102, 7.835, 24.584], [7.702, 0.8, 20.849], [6.422, 6.083, 22.772], [7.539, 0.836, 23.052], [8.461, 3.288, 15.805], [3.701, 6.08, 22.575], [2.574, 9.419, 18.49], [9.927, 8.063, 19.544], [8.956, 9.583, 22.575], [7.54, 4.334, 23.058], [8.91, 7.836, 24.532], [3.656, 0.836, 24.527], [2.291, 7.832, 23.053], [6.098, 0.831, 24.576], [9.458, 3.975, 17.46], [5.272, 9.986, 19.309], [0.405, 2.576, 16.891], [9.126, 9.636, 20.442], [3.076, 6.04, 18.77], [8.904, 0.838, 24.528], [2.585, 4.275, 20.908], [5.921, 6.069, 16.236], [10.204, 6.083, 24.161], [2.338, 7.907, 20.834], [2.291, 4.335, 23.058], [4.956, 9.581, 24.155], [6.421, 2.586, 22.769], [1.176, 9.584, 22.774], [7.51, 1.599, 15.397], [8.322, 5.374, 18.611], [6.101, 4.33, 24.587], [10.275, 0.703, 20.339], [8.95, 2.589, 22.575], [4.953, 6.082, 24.163], [2.288, 0.835, 23.056], [3.7, 2.591, 22.577], [9.138, 6.137, 20.329], [7.542, 7.833, 23.057], [3.836, 2.662, 20.502], [1.172, 6.083, 22.766], [7.86, 9.62, 18.785], [5.586, 2.307, 19.568], [7.77, 7.846, 20.882], [6.729, 0.879, 18.842], [8.908, 4.341, 24.533], [3.704, 9.581, 22.571], [1.171, 2.584, 22.766], [2.879, 0.853, 20.934], [5.898, 6.175, 19.478], [0.474, 5.812, 20.064], [7.517, 6.174, 15.217], [9.18, 2.369, 20.482], [6.425, 7.671, 17.42], [10.203, 9.583, 24.162], [4.072, 6.065, 20.495], [0.852, 7.831, 24.583], [0.847, 0.835, 24.585], [4.953, 2.584, 24.162], [5.098, 4.321, 20.784], [0.851, 4.331, 24.583], [8.002, 4.311, 20.934], [3.66, 7.834, 24.526], [3.502, 9.521, 20.362], [10.202, 2.584, 24.16], [6.57, 4.236, 19.328], [6.611, 9.697, 15.368], [6.347, 8.15, 19.394], [6.427, 9.582, 22.764], [8.95, 6.086, 22.575], [2.71, 6.714, 14.732], [6.273, 1.321, 16.962], [4.006, 1.213, 12.009], [0.365, 5.356, 17.317], [1.348, 0.144, 16.436], [8.302, 8.582, 16.482], [7.002, 9.445, 12.683], [5.823, 4.389, 17.409], [3.573, 2.931, 13.516], [4.827, 9.757, 13.566], [1.676, 4.282, 18.812], [3.118, 2.706, 18.65], [8.282, 4.629, 13.598], [3.906, 9.961, 16.135], [8.002, 2.589, 18.77], [1.338, 7.391, 18.711], [4.314, 2.642, 16.726]]}, "structure_after_r2SCAN": {"cell_angstrom": [10.5, 10.5, 30.0], "elements": "Si Si O O Si O O Si O Si Si Si O O O O Si Si O O O O Si O O O O O Si O Si O O O O O Si O Si O Si O O O O O O O O O Si O Si Si Si Si O Si O O O O O Si Si O O O O O O Si O O O O O O Hf O O O O O Hf O O Hf O Hf O O Hf O O O Hf Hf O Hf Hf O O Hf O O O O Hf Hf O Hf Hf Hf O O O O Hf O O O O O O O Hf O Hf Hf O O Hf O O O O Hf Hf Hf O Hf O O Pb O Pb O O Pb Pb O O O Sm O Pb O O Sm Pb", "tags": "10011110111001011101001010100101101010011100011111101000111000010011101011221221211222222111112112122221121222212121111222111111212221212121112211111111111111111", "positions_angstrom": [[4.988, 3.636, 13.752], [10.06, 7.42, 6.511], [2.42, 7.739, 7.65], [3.527, 7.987, 9.947], [0.282, 1.157, 15.932], [0.24, 3.297, 9.569], [6.43, 5.63, 10.348], [6.4, 3.985, 7.058], [6.642, 0.564, 11.195], [2.593, 9.472, 16.615], [9.985, 0.975, 13.04], [7.18, 6.887, 6.205], [9.618, 8.591, 7.563], [2.053, 8.016, 16.12], [2.889, 2.609, 8.574], [0.737, 9.417, 10.012], [9.505, 2.618, 10.415], [7.805, 4.934, 9.721], [6.654, 5.325, 6.115], [10.125, 5.298, 12.299], [2.307, 5.9, 5.854], [6.117, 7.909, 5.474], [5.07, 5.168, 11.148], [0.992, 3.598, 7.048], [4.267, 4.144, 10.185], [8.722, 7.001, 5.646], [9.914, 7.783, 11.502], [6.251, 1.048, 8.622], [8.091, 9.01, 7.928], [5.652, 4.459, 12.47], [3.432, 8.661, 8.5], [2.119, 0.953, 10.786], [8.431, 0.723, 13.498], [0.709, 1.144, 8.495], [8.284, 3.694, 10.669], [4.889, 4.062, 7.627], [10.226, 6.235, 11.031], [2.571, 5.163, 8.328], [4.986, 8.916, 6.1], [1.326, 6.306, 10.492], [1.611, 0.198, 9.489], [9.275, 0.532, 16.182], [0.806, 8.001, 5.607], [0.138, 6.085, 7.272], [6.625, 2.439, 6.477], [6.176, 2.64, 14.296], [8.717, 1.421, 9.649], [4.647, 4.823, 14.857], [9.994, 2.094, 11.871], [9.081, 5.95, 9.846], [2.648, 7.118, 10.992], [2.778, 10.134, 8.493], [0.559, 8.916, 11.537], [1.266, 2.675, 8.383], [3.678, 4.028, 8.694], [6.469, 0.862, 6.997], [3.887, 6.227, 11.64], [5.131, 9.139, 14.905], [0.355, 1.461, 14.308], [7.447, 4.266, 8.257], [7.717, 10.283, 6.941], [4.834, 8.659, 7.706], [3.55, 8.438, 5.413], [7.337, 0.568, 9.764], [1.484, 5.181, 7.102], [7.299, 7.582, 7.691], [4.861, 7.507, 15.078], [7.794, 9.515, 9.428], [0.079, 10.047, 12.56], [5.354, 0.035, 6.072], [1.989, 8.201, 12.06], [2.321, 7.546, 6.035], [4.947, 7.784, 20.503], [10.321, 3.338, 19.118], [3.782, 4.143, 24.302], [6.227, 7.637, 24.35], [7.817, 0.607, 20.626], [6.547, 5.885, 22.538], [7.664, 0.638, 22.818], [8.574, 3.164, 15.596], [3.826, 5.882, 22.342], [2.722, 9.271, 18.239], [9.999, 7.869, 19.349], [9.081, 9.385, 22.341], [7.665, 4.136, 22.824], [9.035, 7.638, 24.299], [3.781, 0.638, 24.293], [2.416, 7.634, 22.82], [6.222, 0.633, 24.343], [9.5, 3.902, 17.257], [5.386, 9.808, 19.13], [0.531, 2.519, 16.75], [9.235, 9.463, 20.218], [3.208, 5.84, 18.464], [9.029, 0.64, 24.294], [2.687, 4.063, 20.651], [5.991, 5.903, 16.119], [10.329, 5.885, 23.927], [2.468, 7.697, 20.588], [2.416, 4.137, 22.824], [5.08, 9.383, 23.921], [6.546, 2.388, 22.536], [1.301, 9.386, 22.54], [7.611, 1.47, 15.258], [8.381, 5.247, 18.409], [6.226, 4.132, 24.353], [10.363, 0.535, 20.048], [9.074, 2.391, 22.342], [5.078, 5.884, 23.929], [2.412, 0.637, 22.822], [3.825, 2.393, 22.343], [9.272, 5.95, 20.129], [7.667, 7.635, 22.823], [3.955, 2.461, 20.288], [1.297, 5.885, 22.532], [7.967, 9.443, 18.563], [5.743, 2.116, 19.454], [7.863, 7.656, 20.665], [6.828, 0.692, 18.654], [9.033, 4.143, 24.299], [3.829, 9.383, 22.337], [1.296, 2.386, 22.532], [2.982, 0.653, 20.716], [5.941, 6.0, 19.183], [0.593, 5.636, 19.835], [7.597, 5.981, 15.121], [9.268, 2.197, 20.24], [6.53, 7.558, 17.203], [10.328, 9.385, 23.929], [4.13, 5.892, 20.238], [0.977, 7.633, 24.349], [0.972, 0.637, 24.351], [5.078, 2.386, 23.928], [5.177, 4.167, 20.552], [0.976, 4.133, 24.35], [8.087, 4.116, 20.709], [3.785, 7.636, 24.292], [3.611, 9.327, 20.135], [10.327, 2.386, 23.926], [6.648, 4.061, 19.128], [6.717, 9.578, 15.147], [6.451, 7.961, 19.195], [6.552, 9.384, 22.53], [9.075, 5.888, 22.341], [2.819, 6.597, 14.496], [6.334, 1.15, 16.783], [4.052, 1.1, 11.884], [0.398, 5.277, 17.048], [1.49, 0.106, 16.272], [8.393, 8.417, 16.262], [7.099, 9.351, 12.526], [5.924, 4.165, 17.198], [3.697, 2.83, 13.302], [4.917, 9.59, 13.362], [1.796, 4.016, 18.468], [3.306, 2.402, 18.413], [8.358, 4.486, 13.478], [4.028, 9.87, 15.909], [8.092, 2.415, 18.53], [1.403, 7.212, 18.369], [4.398, 2.395, 16.46]]}, "notes_on_the_results": {"known_limit": "Where our DFT code holds a lanthanide's 4f shell in the core, it uses pslibrary's PAW files with an added f projector. That projector was set by agreement with VASP, so a repeat in VASP isn't wholly independent. "}, "run_times": ["melt and quench of 2 cells with the learned potential PET-MAD, 64 runs (161 atoms): 2,015 to 6,331 s each on 4 vCPUs (AMD EPYC, Intel Xeon).", "r²SCAN relaxation in our DFT code, 127 runs (161 atoms): 126 to 974 s each on 16 vCPUs (AMD EPYC, Intel Xeon).", "HSE06 single point in our DFT code, 4 runs (161 atoms): 677 to 1,255 s each on 16 vCPUs (AMD EPYC, Intel Xeon)."]}